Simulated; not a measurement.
{"formula": "C8H7Cl4N2O2", "space_group": "P2_1/m", "property": "electric field gradients and quadrupole couplings", "method": {"name": "r²SCAN+rVV10", "program": "dft", "known_error": "In our tests on 74 crystals, 83 quadrupole couplings of various elements lay typically 10% from the measured ones, and within 25% four times in five, though small ones can be far off."}, "notes": ["The gradients are for atoms at rest. Vzz is the tensor's principal value of largest size. A coupling is the size of eQVzz/h, for the isotope's tabulated quadrupole moment Q (Stone, IAEA, INDC(NDS)-0833, 2021). A site's number counts its element's sites in the structure's order.", "Our tests had no ²H, and no ¹⁴N in a molecule. Where water or a CH₃, NH₃ or NH₄ group turns, a measured coupling is an average, and can be far smaller."], "caution": "Some of these results are doubtful; see the notes after them.", "values": {"sites": {"C1": {"Vzz_1e21_V_per_m2": 2.2, "asymmetry": 0.19}, "C2": {"Vzz_1e21_V_per_m2": -4.21, "asymmetry": 0.01}, "C3": {"Vzz_1e21_V_per_m2": 2.54, "asymmetry": 0.36}, "C4": {"Vzz_1e21_V_per_m2": 2.85, "asymmetry": 0.76}, "C5": {"Vzz_1e21_V_per_m2": 2.67, "asymmetry": 0.87}, "H1": {"Vzz_1e21_V_per_m2": 2.55, "asymmetry": 0.03, "isotope": "2H", "quadrupole_coupling_size_MHz": 0.176, "highest_NQR_line_MHz": 0.133}, "H2": {"Vzz_1e21_V_per_m2": 2.74, "asymmetry": 0.08, "isotope": "2H", "quadrupole_coupling_size_MHz": 0.19, "highest_NQR_line_MHz": 0.146}, "H3": {"Vzz_1e21_V_per_m2": 3.46, "asymmetry": 0.02, "isotope": "2H", "quadrupole_coupling_size_MHz": 0.239, "highest_NQR_line_MHz": 0.18}, "H4": {"Vzz_1e21_V_per_m2": 2.65, "asymmetry": 0.03, "isotope": "2H", "quadrupole_coupling_size_MHz": 0.183, "highest_NQR_line_MHz": 0.139}, "H5": {"Vzz_1e21_V_per_m2": 2.44, "asymmetry": 0.03, "isotope": "2H", "quadrupole_coupling_size_MHz": 0.169, "highest_NQR_line_MHz": 0.128}, "O": {"Vzz_1e21_V_per_m2": -14.9, "asymmetry": 0.41, "isotope": "17O", "quadrupole_coupling_size_MHz": 9.24, "highest_NQR_line_MHz": 2.69}, "N1": {"Vzz_1e21_V_per_m2": 1.57, "asymmetry": 0.08, "isotope": "14N", "quadrupole_coupling_size_MHz": 0.778, "highest_NQR_line_MHz": 0.599}, "N2": {"Vzz_1e21_V_per_m2": -6.87, "asymmetry": 0.02, "isotope": "14N", "quadrupole_coupling_size_MHz": 3.39, "highest_NQR_line_MHz": 2.56}, "Cl1": {"Vzz_1e21_V_per_m2": 36.4, "asymmetry": 0.16, "Vzz_axis": "towards a neighbouring C", "isotope": "35Cl", "quadrupole_coupling_size_MHz": 71.9, "highest_NQR_line_MHz": 36.1}, "Cl2": {"Vzz_1e21_V_per_m2": 36.8, "asymmetry": 0.19, "Vzz_axis": "towards a neighbouring C", "isotope": "35Cl", "quadrupole_coupling_size_MHz": 72.7, "highest_NQR_line_MHz": 36.6}}}, "structure": {"cell": {"a": 3.723, "b": 16.457, "c": 8.769, "beta": 101.12}, "sites": [["C", "2e", 0.2095, 0.25, 0.2283], ["C", "2e", 0.2929, 0.25, 0.075], ["C", "4f", 0.2943, 0.5734, 0.5171], ["C", "4f", 0.3354, 0.5431, 0.3663], ["C", "4f", 0.4728, 0.5265, 0.6502], ["H", "2e", 0.3954, 0.25, 0.7463], ["H", "2e", 0.4672, 0.25, 0.3126], ["H", "2e", 0.5942, 0.25, 0.589], ["H", "4f", 0.0547, 0.1956, 0.2462], ["H", "4f", 0.2017, 0.1988, 0.5826], ["O", "4f", 0.1155, 0.6367, 0.5327], ["N", "2e", 0.3515, 0.25, 0.626], ["N", "2e", 0.3681, 0.25, 0.9534], ["Cl", "4f", 0.135, 0.6001, 0.2089], ["Cl", "4f", 0.4349, 0.5625, 0.8294]], "relaxed_in": "r²SCAN+rVV10", "starting_structure": "a measured one from the Crystallography Open Database"}, "ground_state": {"method": "r²SCAN+rVV10", "program": "dft", "energy_above_hull_meV_per_atom": 259, "magnetic_order": "none"}, "notes_on_the_results": {"notes": ["By Löwdin's projections, Cl1's p orbital along the axis of Vzz holds 1.25 electrons, and the two across it 1.92 each on average; Cl2's p orbital along the axis of Vzz holds 1.25 electrons, and the two across it 1.92 each on average. These counts move charge from anions to cations, so they compare only between sites with like neighbours, and to about 0.03 electron. In our tests such counts followed large changes of a gradient, but not always those of about 10%.", "At C1, C2, C3, C4, C5, H1, H2, H3, H4, H5, O, N1 and N2, a coarser mesh of k-points may change the gradient by up to a quarter, or by 0.04 × 10²¹ V/m² where it is small.", "Where the asymmetry is near 1, Vzz's sign and axis say little.", "The remaining notes are on the crystal's structure and ground state.", "The ground state's Fermi level lies about 0.7 eV above a gap of about 0.6 eV, with 2 electrons between them for every 46 atoms, and about 0.7 eV below a gap of about 2.0 eV, with 2 holes between them for every 46 atoms."]}, "run_times": {"this_property": ["r²SCAN+rVV10 single point with electric field gradients, 2 runs (46 atoms): 21 s (112 k-points) and 26 s (192 k-points) on 16 vCPUs (AMD EPYC).", "r²SCAN+rVV10 single point (46 atoms, 195 k-points): 47 s on 16 vCPUs (AMD EPYC).", "Together these used 25 vCPU-minutes."]}}